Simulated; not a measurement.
{"formula": "LaPdPtGa2", "space_group": "P4/nmm", "property": "relaxed structure and formation energy", "method": {"name": "r²SCAN", "program": "dft", "known_error": "On alloys and other crystals with few anions or none in our tests, it missed measured formation enthalpies by 0.05 eV per atom and volumes by 1.5% on average. Its competing phases and elements may have used any of our builds. Put on one zero, their energies agreed within 0.13 meV per atom in nine of ten, but about one magnetic run in fifty ended in another state."}, "notes": ["A learned potential took the relaxation's first steps, and DFT finished it. No distortion of lower symmetry was looked for, except any that an order of spins or orbitals brings, so the crystal may be unstable against one.", "The values with spin–orbit coupling rest on a further run, with no atom moved. All the others leave it out.", "The hull is built from a list of measured and predicted phases of these elements, in the same method. Most of those were relaxed by a learned potential and then loosely by DFT, which in a few left the potential's cell as it was.", "In our tests the cohesive energies of 22 transition metals missed by 0.4 eV per atom on average, and a compound carries its elements' errors in proportion.", "The states at the Fermi level are averaged over about 0.1 eV.", "A label such as Ga1 counts that element's sites, in the structure's order.", "The formation energy is relative to double hcp La, fcc Pd (ferromagnetic in r²SCAN, unlike the real metal; the moments lower that metal by about 10 meV per Pd atom), fcc Pt and α-Ga.", "Our list of phases has no other structure of this formula, so none was compared."], "structure": {"origin_choice": 2, "cell": {"a": 4.422, "c": 10.011}, "sites": [["La", "2c", 0.25, 0.25, 0.2532], ["Pd", "2a", 0.75, 0.25, 0], ["Pt", "2c", 0.25, 0.25, 0.6299], ["Ga", "2b", 0.75, 0.25, 0.5], ["Ga", "2c", 0.25, 0.25, 0.8784]], "relaxed_in": "r²SCAN", "before_relaxation": {"source": "a calculated one from the Open Quantum Materials Database", "space_group": "P4/nmm", "origin_choice": 2, "cell": {"a": 4.399, "c": 10.281}, "sites": [["La", "2c", 0.25, 0.25, 0.2555], ["Pd", "2a", 0.75, 0.25, 0], ["Pt", "2c", 0.25, 0.25, 0.6321], ["Ga", "2b", 0.75, 0.25, 0.5], ["Ga", "2c", 0.25, 0.25, 0.8757]]}}, "values": {"formation_energy_eV_per_atom": -1.003, "energy_above_hull_meV_per_atom": 0, "cohesive_energy_eV_per_atom": 4.88, "band_gap_eV": 0.0, "states_at_fermi_level_per_eV_per_atom": 0.6, "unenhanced_sommerfeld_coefficient_mJ_per_K2_per_mol_of_atoms": 1.42, "density_g_per_cm3": 9.84, "volume_Å3_per_atom": 19.57, "magnetic_order": "none", "formation_energy_with_spin_orbit_eV_per_atom": -0.998, "band_gap_with_spin_orbit_eV": 0.0, "states_at_fermi_level_with_spin_orbit_per_eV_per_atom": 0.58, "dimensions_of_bonding": 3, "is_polar": false, "nearest_neighbours_Å": {"Pt–Ga": 2.49, "Pd–Ga": 2.52, "La–Ga": 3.32}, "neighbours": {"La": "8 Ga (4 at 3.32 and 4 at 3.39 Å), 4 Pt at 3.34 Å and 4 Pd at 3.36 Å", "Pd": "4 Ga at 2.52 Å, 4 Pd at 3.13 Å and 4 La at 3.36 Å", "Pt": "5 Ga (1 at 2.49 and 4 at 2.57 Å) and 4 La at 3.34 Å", "Ga1": "4 Pt at 2.57 Å, 4 Ga at 3.13 Å and 4 La at 3.32 Å", "Ga2": "1 Pt at 2.49 Å, 4 Pd at 2.52 Å and 4 La at 3.39 Å"}, "lowest_mixture_of_other_formulas": [{"formula": "La2PdPt3Ga4", "space_group": "P-4m2", "share_of_atoms": 0.667, "formation_energy_eV_per_atom": -1.047, "structure_is_from": "Alexandria"}, {"formula": "LaPd2Ga2", "space_group": "P4/nmm", "share_of_atoms": 0.333, "formation_energy_eV_per_atom": -0.87, "structure_is_from": "the Materials Project"}], "energy_above_that_mixture_meV_per_atom": -15}, "notes_on_the_results": {"notes": ["The relaxed crystal is itself among the listed phases, one from OQMD.", "No lower state came from starting with parallel or opposed spins."]}, "run_times": {"relaxation_and_ground_state": ["The learned potential PET-MAD, first guess at the structure, which DFT may not use (10 atoms): 13 s on 4 vCPUs (Intel Xeon).", "r²SCAN single point, 8 runs (10 atoms): from 10 s (192 k-points, light settings) to 23 s (192 k-points, spin-polarised, light settings) on 4 vCPUs (AMD EPYC), summing to 2.1 min.", "r²SCAN single point, 4 runs (20 atoms, spin-polarised, light settings): from 14 s (98 k-points) to 28 s (96 k-points) on 16 vCPUs (AMD EPYC), summing to 74 s.", "r²SCAN relaxation (10 atoms, 196 k-points, 6 steps): 24 s on 4 vCPUs (AMD EPYC).", "r²SCAN relaxation (10 atoms, 432 k-points, 4 steps): 13 s on 16 vCPUs (AMD EPYC).", "r²SCAN single point with band energies (10 atoms, 256 k-points, bands at 115 k-points): 10 s on 16 vCPUs (AMD EPYC).", "r²SCAN single point with density of states (10 atoms, 147 k-points, 1,176-point k-mesh for the density of states): 7 s on 16 vCPUs (AMD EPYC).", "r²SCAN+SOC single point with density of states (10 atoms, 147 k-points, 1,176-point k-mesh for the density of states): 27 s on 16 vCPUs (AMD EPYC).", "Together these used 46 vCPU-minutes."]}}